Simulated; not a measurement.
{"material": "amorphous In₅₈Zn₄₂ oxide", "family": "amorphous oxide semiconductors", "design": {"base": "In", "second": "Zn", "second_percent": 42, "third": null, "third_percent": 0, "fourth": null, "fourth_percent": 0}, "nominal_atomic_percent": {"In": 25.33, "O": 56.33, "Zn": 18.34}, "method": "One cell of this glass, which learned potentials quenched from the melt and DFT then relaxed. One cell's values scatter about the glass's. Springs kept the hot anions from pairing. So fast a quench leaves more disorder than a real glass has, and the composition may really crystallise or unmix. VASP then calculated the cells in r²SCAN+rVV10 at one k-point, without spin. A cell counts as relaxed if no force is over 0.15 eV/Å. A learned potential proposes how the ions follow a strain or a field, and directions in which it slides are pinned. That can leave one cell's modulus a fifth too high. The moduli are Voigt's averages, an upper bound. Neighbours are counted within 1.32 times the cation's usual distance to its three nearest anions, and their means are over the cations. The mean bond length averages each kind of bond's median. The formation energy is from the elements' crystals and molecules, whose runs had their own cutoff and k-meshes, with no correction. The electrons' responses are plain r²SCAN's. ε∞ is from our DFT code, by perturbation theory on a 3×3×3 mesh, with the cells as VASP had relaxed them. The ions' part of κ is VASP's, with Born charges from a finite field at one k-point. The spectrum is VASP's, of independent electrons on a 3×3×3 mesh, with the empty bands raised by HSE06's shift. Tauc's line is fitted where α is 30,000 to 200,000 per cm, and no gap is given where it ends well below the cells' lowest transitions. The index is at 633 nm, from our DFT code's ε∞, with that spectrum's dispersion.", "check_against_measurements": {"summary": "Against measurements on dense films and bulk glasses of oxides and oxynitrides, this method's mean error, and its root-mean-square error in a change, were: density 1% low and 5% (45 cases); Young's modulus 18% low and 21% (29 cases); index 1% high and 3% (34 cases); dielectric constant κ 3% low and 37% (76 cases); Tauc gap 13% low and 23% (31 cases, and 1 with no value). Over amorphous materials of all sorts, they were 1% high and 2% for 50 bond lengths, and 1% high and 13% for 53 coordination numbers. No formation energy or thermal conductivity was compared. Those cases had ε∞ from VASP's finite field at one k-point, so the index and κ with our DFT code's ε∞ haven't been compared with measurements.", "properties": {"density": {"bar": "met", "least_change_taken_as_resolved": "12%"}, "Young's modulus": {"bar": "missed, with an error in a change of 21% (23% among films), against a bar of 11% and 64% for predicting no change", "least_change_taken_as_resolved": "26%"}, "refractive index": {"bar": "missed, with an error in a change of 4.1% among films, against a bar of 3.5% and 19% for predicting no change", "least_change_taken_as_resolved": "7%"}, "dielectric constant κ": {"bar": "missed, with an error in a change of 37% (45% among films), against a bar of 15% and 90% for predicting no change", "least_change_taken_as_resolved": "57%"}, "mean bond length": {"bar": "missed, with an error in a change of 2.7% among films, against a bar of 2% and 22% for predicting no change", "least_change_taken_as_resolved": "4%"}, "mean coordination number": {"bar": "missed, with an error in a change of 13% (15% among films), against a bar of 10% and 69% for predicting no change", "least_change_taken_as_resolved": "17%"}}}, "atoms_in_the_cell": {"In": 26, "O": 58, "Zn": 19}, "density_g_per_cm3": 6.498, "youngs_modulus_gpa": 107.503, "mean_coordination": 5.022, "mean_bond_length_angstrom": 2.099, "formation_energy_ev_per_atom": -1.687, "static_dielectric_constant": 15.442, "refractive_index": 2.218, "bulk_modulus_gpa": 108.455, "shear_modulus_gpa": 40.269, "electronic_dielectric_constant": 4.539, "hse06_gap_between_levels_at_gamma_ev": 2.035, "failures": [], "structure_from_the_learned_potential": {"cubic_cell_side_angstrom": 10.996, "positions_angstrom": {"In": [[5.135, 4.406, 7.787], [2.894, 6.387, 6.232], [0.669, 9.467, 5.037], [8.771, 0.118, 2.54], [5.411, 0.009, 1.595], [8.694, 10.67, 7.216], [6.558, 10.375, 4.606], [8.043, 8.523, 10.578], [10.828, 5.131, 5.54], [0.476, 1.703, 6.443], [7.569, 3.528, 10.426], [5.661, 8.091, 7.245], [1.709, 7.746, 10.828], [2.631, 1.546, 8.744], [1.983, 2.977, 0.905], [6.209, 5.077, 4.964], [6.141, 1.794, 6.46], [2.266, 10.842, 1.854], [7.952, 6.064, 8.261], [10.861, 10.308, 10.35], [10.239, 5.537, 10.693], [1.986, 4.694, 8.79], [1.176, 6.166, 2.89], [8.512, 5.533, 2.656], [10.961, 7.539, 7.849], [8.807, 8.001, 5.172]], "O": [[8.762, 4.519, 0.872], [3.641, 5.808, 8.221], [10.053, 9.159, 6.56], [4.878, 4.065, 3.378], [10.862, 0.377, 4.889], [9.376, 9.955, 0.947], [1.04, 8.937, 9.122], [10.708, 8.024, 3.848], [10.035, 3.231, 5.762], [6.24, 4.88, 9.535], [3.75, 1.465, 1.658], [3.764, 7.6, 10.548], [2.471, 10.175, 3.942], [10.355, 5.191, 3.497], [8.354, 7.443, 1.45], [9.579, 1.975, 2.902], [4.082, 0.536, 9.918], [9.39, 6.455, 6.557], [4.31, 4.638, 5.838], [8.907, 1.845, 10.649], [2.416, 4.667, 1.949], [7.523, 3.89, 3.677], [7.013, 0.727, 8.216], [7.405, 6.686, 4.082], [0.192, 6.84, 1.15], [6.217, 2.528, 0.635], [9.81, 1.425, 7.793], [6.496, 10.121, 10.945], [5.569, 6.539, 1.405], [4.389, 7.726, 5.619], [9.377, 7.111, 9.478], [0.918, 1.441, 1.797], [3.85, 9.767, 1.03], [3.04, 7.235, 2.88], [5.472, 9.257, 3.115], [1.004, 0.954, 10.009], [0.162, 3.6, 10.939], [3.073, 3.282, 10.124], [7.029, 3.627, 6.63], [4.36, 9.463, 8.182], [0.978, 5.748, 7.166], [6.777, 0.888, 2.871], [4.567, 2.325, 7.816], [0.96, 6.179, 9.702], [7.229, 9.177, 6.307], [2.006, 2.261, 4.793], [1.177, 2.941, 8.031], [1.006, 9.407, 0.964], [2.133, 0.332, 7.011], [8.239, 9.459, 3.666], [1.686, 8.261, 6.438], [1.844, 5.324, 4.706], [6.599, 7.641, 9.248], [8.962, 4.291, 8.932], [6.396, 6.148, 6.892], [7.868, 0.944, 5.501], [9.012, 10.008, 9.303], [4.959, 0.407, 5.481]], "Zn": [[5.208, 0.233, 8.412], [4.169, 5.431, 2.217], [3.167, 3.795, 4.425], [10.635, 2.27, 9.458], [4.53, 2.195, 10.881], [8.836, 3.112, 7.356], [3.082, 0.652, 5.217], [6.805, 7.904, 2.583], [7.76, 0.411, 10.069], [3.752, 8.656, 4.095], [9.879, 2.758, 1.181], [10.184, 8.389, 1.962], [4.51, 9.456, 10.172], [2.425, 9.504, 7.746], [5.361, 6.44, 10.351], [0.495, 1.71, 3.623], [4.192, 7.95, 1.516], [6.187, 2.87, 2.568], [8.635, 2.537, 4.543]]}}, "structure_relaxed_by_dft": {"cubic_cell_side_angstrom": 10.963, "positions_angstrom": {"In": [[5.109, 4.385, 7.776], [2.886, 6.363, 6.206], [0.664, 9.434, 5.029], [8.798, 0.12, 2.605], [5.403, 0.034, 1.561], [8.662, 10.626, 7.206], [6.536, 10.334, 4.584], [8.013, 8.495, 10.544], [10.795, 5.111, 5.512], [0.465, 1.691, 6.409], [7.556, 3.495, 10.4], [5.637, 8.053, 7.236], [1.706, 7.75, 10.808], [2.629, 1.545, 8.708], [1.981, 2.949, 0.888], [6.173, 5.082, 4.947], [6.122, 1.793, 6.42], [2.251, 10.819, 1.858], [7.938, 6.033, 8.228], [10.82, 10.321, 10.344], [10.211, 5.532, 10.664], [1.977, 4.697, 8.776], [1.167, 6.149, 2.875], [8.479, 5.515, 2.644], [10.94, 7.507, 7.843], [8.784, 7.964, 5.164]], "O": [[8.732, 4.5, 0.864], [3.643, 5.817, 8.206], [10.03, 9.122, 6.545], [4.844, 4.037, 3.37], [10.796, 0.361, 4.831], [9.339, 9.954, 0.964], [1.028, 8.939, 9.108], [10.7, 7.965, 3.839], [10.008, 3.216, 5.752], [6.215, 4.831, 9.523], [3.724, 1.487, 1.667], [3.748, 7.567, 10.518], [2.455, 10.136, 3.929], [10.323, 5.134, 3.466], [8.331, 7.41, 1.428], [9.534, 2.007, 2.903], [4.061, 0.543, 9.905], [9.356, 6.418, 6.533], [4.288, 4.612, 5.832], [8.905, 1.835, 10.609], [2.391, 4.671, 1.895], [7.479, 3.895, 3.674], [7.0, 0.752, 8.194], [7.381, 6.672, 4.069], [0.186, 6.827, 1.144], [6.221, 2.457, 0.64], [9.794, 1.398, 7.768], [6.459, 10.073, 10.896], [5.57, 6.506, 1.403], [4.406, 7.673, 5.585], [9.344, 7.092, 9.448], [0.88, 1.436, 1.781], [3.828, 9.75, 1.031], [3.039, 7.205, 2.863], [5.454, 9.228, 3.095], [1.026, 0.977, 9.995], [0.183, 3.613, 10.884], [3.082, 3.294, 10.079], [7.012, 3.619, 6.616], [4.354, 9.448, 8.147], [0.974, 5.72, 7.14], [6.777, 0.865, 2.864], [4.541, 2.298, 7.773], [0.953, 6.2, 9.658], [7.204, 9.15, 6.3], [1.977, 2.251, 4.79], [1.175, 2.937, 7.995], [0.992, 9.392, 0.978], [2.103, 0.32, 6.982], [8.226, 9.405, 3.661], [1.697, 8.227, 6.416], [1.84, 5.302, 4.679], [6.574, 7.603, 9.221], [8.945, 4.272, 8.91], [6.38, 6.121, 6.873], [7.849, 0.93, 5.483], [8.983, 9.966, 9.279], [4.943, 0.434, 5.416]], "Zn": [[5.203, 0.249, 8.411], [4.146, 5.417, 2.208], [3.147, 3.769, 4.415], [10.609, 2.289, 9.414], [4.526, 2.223, 10.844], [8.807, 3.085, 7.344], [3.064, 0.636, 5.2], [6.797, 7.895, 2.568], [7.738, 0.408, 10.061], [3.74, 8.624, 4.085], [9.873, 2.747, 1.173], [10.157, 8.376, 1.96], [4.489, 9.42, 10.139], [2.419, 9.469, 7.738], [5.336, 6.404, 10.322], [0.474, 1.751, 3.607], [4.208, 7.942, 1.513], [6.163, 2.836, 2.582], [8.593, 2.557, 4.546]]}}, "run_times": ["melt and quench on the learned potential PET-MAD-S 1.6 (101 atoms): 3,368 s on 16 vCPUs (AMD EPYC).", "r²SCAN response to a field in our DFT code, 4 runs (101 to 103 atoms): 28 to 36 s each on one H100."]}